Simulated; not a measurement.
{"formula": "Ac4CoBr5", "space_group": "Immm", "property": "Bader charges", "method": {"name": "r²SCAN+rVV10, with Bader's analysis of the density", "program": "our DFT code", "known_error": "In our tests on over 100 crystals, our DFT code's and VASP's mean charges of an element differed by 0.01 e in the median, and by about 0.3 e at most, in perchlorates, where our DFT code's match a calculation with all the electrons."}, "notes": ["Sites are numbered by element in the order of the structure's list, and are given only where an element's atoms differ by 0.05 e or more.", "A Bader charge is not an oxidation state: in a salt it's usually smaller, and in an alloy it also counts how the atoms share the space.", "Our own script averages the atoms' charges, and gives any maximum of the density on a bond between two like atoms of a non-metal or metalloid to those atoms.", "Electrons between the atoms, as in an electride, count as an atom's unless the density has a maximum there.", "The values leave out spin–orbit coupling.", "The remaining notes are on the crystal's structure and ground state.", "Without a U, r²SCAN+rVV10 can turn an insulating oxide or halide with moments into a metal.", "r²SCAN+rVV10 can give a metal moments that are too large, or that the real one lacks, and can choose the wrong order."], "caution": "The crystal's structure or ground state is in some doubt; see the notes after the results.", "structure": {"cell": {"a": 4.272, "b": 8.834, "c": 18.276}, "sites": [["Co", "2a", 0, 0, 0], ["Ac", "4h", 0, 0.2805, 0.5], ["Ac", "4i", 0, 0, 0.1646], ["Br", "2d", 0.5, 0, 0.5], ["Br", "8l", 0, 0.2225, 0.3281]], "relaxed_in": "r²SCAN+rVV10", "starting_structure": "a calculated one from the Alexandria database"}, "values": {"mean_charges_e": {"Co": -2.18, "Ac": 1.56, "Br": -0.81}, "charges_of_unlike_sites_e": {"Ac1": 1.52, "Ac2": 1.6}, "mean_basin_volumes_Å3": {"Co": 31.7, "Ac": 29.7, "Br": 38.3}}, "ground_state": {"method": "r²SCAN+rVV10", "program": "our DFT code", "energy_above_hull_meV_per_atom": 54, "magnetic_order": "antiferromagnetic"}, "notes_on_the_results": {"notes": ["The remaining notes are on the crystal's structure and ground state.", "The crystal's relaxation moved far from the starting structure.", "The crystal's relaxation began in space group C2/m with 10 atoms in the primitive cell, and ended within 0.03 Å of the higher symmetry of space group Immm."]}, "run_times": {"this_property": ["Our DFT code, r²SCAN+rVV10 single point with Bader charges (20 atoms, 135 k-points, spin-polarised): 5.6 min on 16 vCPUs (Intel Xeon)."]}}